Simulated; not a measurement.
{"formula": "LiBH4·H2O", "space_group": "P2_1/c", "property": "surface energy and band edges", "of": {"face": "(0 0 1)", "termination": "O, with H at 0.22 Å beneath it as cut"}, "method": {"name": "r²SCAN+rVV10 on a slab, with HSE06 for the band edges that are marked so", "program": "dft", "known_error": "In our tests on ten faces, ionisation energies were on average 0.4 eV off in HSE06 and 0.8 in r²SCAN, and up to 1.1 and 1.7 too low (MgO), and seven faces' affinities 0.3 and 0.4 eV off on average, and up to 0.9 and 1.2; the surface energy is untested."}, "notes": ["Layers, chains or molecules can stay where the learned potential left them, with forces under the limit, so the outer atoms' moves are unsure.", "The cut breaks 5.5 Li–O (1.99 Å) bonds per nm², for the two new faces together.", "The slab is bare and stoichiometric. A learned potential (PET-OMat) chose its cut and starting positions, from which r²SCAN+rVV10 relaxed it, with its middle held. A reconstruction may have been missed.", "The remaining notes are on the crystal's structure and ground state.", "The gap in r²SCAN+rVV10 is typically 20 to 30% too narrow, by our tests."], "caution": "Some of these results are doubtful; see the notes after them.", "values": {"surface_energy_J_per_m2": 0.21, "ionisation_energy_eV": 7.94, "electron_affinity_eV": 0.94, "ionisation_energy_hse06_eV": 8.54, "electron_affinity_hse06_eV": 0.58, "gap_at_face_eV": 6.99, "tensile_surface_stress_averaged_over_directions_N_per_m": -0.1, "outer_atoms_move_out_from_slab_middle_A": {"O": 0.03}}, "structure": {"cell": {"a": 5.96, "b": 6.056, "c": 9.744, "beta": 115.17}, "sites": [["Li", "4e", 0.0025, 0.0701, 0.3623], ["H", "4e", 0.0072, 0.0991, 0.8111], ["H", "4e", 0.2062, 0.2043, 0.1053], ["H", "4e", 0.2689, 0.5805, 0.6267], ["H", "4e", 0.2954, 0.7137, 0.2926], ["H", "4e", 0.3152, 0.0365, 0.3298], ["H", "4e", 0.3774, 0.0979, 0.6239], ["B", "4e", 0.2185, 0.6071, 0.7345], ["O", "4e", 0.2028, 0.139, 0.5804]], "relaxed_in": "r²SCAN+rVV10", "starting_structure": "a calculated one from the Materials Cloud three-dimensional crystals database, as copied in the data set Massive Atomic Diversity", "slab": {"atoms": 108, "thickness_A": 26.5, "surface_cell": {"a": 5.96, "b": 6.06, "gamma": 90.0}}}, "ground_state": {"method": "r²SCAN+rVV10", "program": "dft", "energy_above_hull_meV_per_atom": 86, "magnetic_order": "none"}, "notes_on_the_results": {"notes": ["The gap is wider than any in our tests, so the band edges may be off by more than in those."]}, "run_times": {"this_property": ["The learned potential PET-OMat, first guess at the structure, which DFT may not use (36 atoms): 16 s on 4 vCPUs (AMD EPYC).", "The learned potential PET-OMat, screening and relaxations of candidate slabs, 4 runs: from 3.3 min (at most 128 atoms, 1 face) to 15 min (at most 128 atoms, 11 faces) on 16 vCPUs, summing to 29 min.", "r²SCAN+rVV10 relaxation in a fixed cell, 6 runs (cell with vacuum): from 17 s (72 atoms, 9 k-points, 7 steps) to 47 s (108 atoms, 6 k-points, 8 steps) on 16 vCPUs (AMD EPYC), summing to 2.8 min.", "r²SCAN+rVV10 single point, 12 runs: from 6 s (36 atoms, 60 k-points) to 23 s (108 atoms, 12 k-points, cell with vacuum) on 16 vCPUs (AMD EPYC), summing to 2.8 min.", "r²SCAN+rVV10 single point with band energies, 3 runs (cell with vacuum): from 39 s (144 atoms, 12 k-points, bands at 14 k-points) to 43 s (108 atoms, 12 k-points, bands at 22 k-points) on 16 vCPUs (AMD EPYC), summing to 2.0 min.", "r²SCAN+rVV10 single point with band energies, 2 runs (36 atoms, bands at 1 k-point): 11 s (18 k-points) and 12 s (24 k-points) on 4 vCPUs (AMD EPYC).", "HSE06 single point with band energies (36 atoms, 18 k-points, bands at 1 k-point): 12 s on 16 vCPUs (AMD EPYC).", "HSE06 single point, 3 runs (cell with vacuum): from 30 s to 76 s (both of those: 72 atoms, 6 k-points) on 16 vCPUs, summing to 2.5 min.", "Together these used 11 vCPU-hours.", "These runs were for 3 cuts of its faces together."]}}